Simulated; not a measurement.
{"formula": "Fr2LiGa3F12", "space_group": "R-3m", "property": "refractive index and optical absorption", "method": {"name": "r²SCAN by independent particles, moved to HSE06's gap, without excitons, local fields, phonons or spin–orbit coupling", "program": "dft", "known_error": "In our tests on 54 crystals with direct gaps over 1.2 eV, it missed the refractive index measured below the gap by 3% on average, while Abbe numbers were about a quarter too high, and absorption near the edge was often only half the measured."}, "notes": ["The onsets rest on HSE06's gap, which is too narrow in such halides, and leave out excitons, which lower a real edge and so take back part of that error. In our tests on five, that gap lay from 1.5 eV under the measured edge of absorption to 0.3 above it.", "The remaining notes are on the crystal's structure and ground state.", "Nearly all the compounds of Fr from which the hull is built are copies of like elements' compounds, so a missing competing phase is likelier than usual.", "The gap of a halide in r²SCAN is typically 25 to 35% too narrow, by our tests."], "caution": "Some of these results are doubtful; see the notes after them.", "values": {"refractive_index_at_long_wavelengths": 1.5, "electronic_permittivity": 2.24, "refractive_index_at_589_nm": 1.5, "refractive_index_at_589_nm_by_polarisation": {"across c": 1.5, "along c": 1.51}, "birefringence_at_long_wavelengths": 0.011, "birefringence_at_589_nm": 0.011, "abbe_number": 94, "onset_of_direct_absorption_at_1_per_μm_eV": 8.04, "onset_above_band_gap_eV": 0.15, "onset_of_direct_absorption_at_10_per_μm_eV": 8.92, "direct_absorption_at_589_nm_per_μm": 0, "efficiency_of_an_ideal_solar_cell_0.5_μm_thick_by_direct_absorption_percent": 0.0}, "structure": {"cell": {"a": 7.274, "c": 17.676}, "sites": [["Fr", "6c", 0, 0, 0.371], ["Li", "3a", 0, 0, 0], ["Ga", "9d", 0.5, 0, 0.5], ["F", "18h", 0.1273, 0.8727, 0.1868], ["F", "18h", 0.1332, 0.8668, 0.9337]], "relaxed_in": "r²SCAN", "starting_structure": "a guess, made by putting other elements into another crystal's structure, with its cell estimated from like compounds, by learned potentials and a fit to DFT's volumes"}, "ground_state": {"method": "r²SCAN", "program": "dft", "energy_above_hull_meV_per_atom": 0, "magnetic_order": "none"}, "notes_on_the_results": {"notes": ["Every transition is moved up by 1.39 eV, which makes the least direct gap 8.00 eV, as in HSE06. The band gap in HSE06 is 7.89 eV, and without phonons nothing is absorbed between the two.", "The transition across r²SCAN's least direct gap, at Γ, is allowed: its Kane energy 2|p|²/m is 3.29 eV, as a mean over polarisations (4.9 across c and 0.00 along c). That is summed over the 3 transitions within about 0.03 eV of the lowest.", "Some polarisation reaches 1 per μm at 8.02 eV, and at 8.46 eV all of them do, a spread of 0.44 eV. By axis, it is first reached at 8.02 eV across c and 8.46 eV along c.", "Up to 15 eV, the mean ε₂, smoothed by 0.1 eV, has a peak of 4.2 at 14.8 eV.", "Spin–orbit coupling, which is left out, narrows the least direct gap by 0.28 eV, and may move the onsets by as much."]}, "run_times": {"this_property": ["HSE06 single point with band energies (18 atoms, 3×3×3 k-mesh, bands at 4 k-points): 28 s on 32 vCPUs (Intel Xeon).", "r²SCAN single point with independent-particle optics, 2 runs (18 atoms, 4×4×4 k-mesh): 37 s (1 k-point for the optics, 42 empty bands) and 10 min (65 empty bands, k·p interpolation between the k-points) on 4 vCPUs (Intel Xeon).", "Together these used 59 vCPU-minutes."]}}